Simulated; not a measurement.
{"formula": "KSbSe2", "space_group": "P-1", "property": "the gap and the moments in a hybrid functional", "method": {"name": "a hybrid functional, starting from the crystal as relaxed in r²SCAN+rVV10", "program": "dft", "settings": {"hybrid": "r2SCAN0"}, "run_in": "r²SCAN0", "as_run": ["The DFT code calculated the crystal as relaxed in r²SCAN+rVV10, with no atom moved, in r²SCAN0, which has 25% exact exchange at every range, with the rest of exchange and correlation from r²SCAN."], "in_general": "Bands and any moments are made self-consistent in the hybrid from the ground state's magnetic order, with atoms held and without spin–orbit coupling. The less a crystal screens, the more exact exchange it needs. In our tests against 125 nonmagnetic solids' measured gaps, HSE06 was mostly nearer where PBE0 gave under 5 eV, which averaged 0.5 too wide. PBE0 was nearer above. Beyond 6.5 eV both fell short. The DFT code gives the levels and the moments, and our own scripts find the band edges among them."}, "notes": ["The DFT code calculated the crystal as relaxed in r²SCAN+rVV10, with no atom moved, in r²SCAN0, which has 25% exact exchange at every range, with the rest of exchange and correlation from r²SCAN."], "structure": {"cell": {"a": 6.435, "b": 6.435, "c": 12.427, "alpha": 99.34, "beta": 99.13, "gamma": 103.32}, "sites": [["K", "2i", 0.063, 0.3236, 0.1538], ["K", "2i", 0.4125, 0.7244, 0.5868], ["Sb", "2i", 0.0772, 0.1989, 0.65], ["Sb", "2i", 0.4897, 0.7742, 0.087], ["Se", "2i", 0.0681, 0.216, 0.4066], ["Se", "2i", 0.1009, 0.2142, 0.8796], ["Se", "2i", 0.4757, 0.8155, 0.8628], ["Se", "2i", 0.493, 0.2524, 0.6753]], "relaxed_in": "r²SCAN+rVV10", "starting_structure": "a measured one from the Crystallography Open Database"}, "values": {"band_gap_by_r²SCAN0_in_eV": 2.9}, "notes_on_the_results": {"notes": ["Band gap (r²SCAN0): 2.90 eV, indirect, from the zone-boundary point k = (0.5, −0.5, 0) to a point near k = (−0.49, 0.15, 0.32). The least direct gap is 2.95 eV, at a point near k = (−0.48, 0.46, 0.1). r²SCAN+rVV10's own gap is 1.64 eV, from the zone-boundary point k = (0, 0.5, 0) to a point near k = (−0.49, 0.15, 0.32), and its least direct gap is 1.72 eV. Here k is in the reciprocal axes of the conventional cell."]}, "run_times": {"this_calculation": ["r²SCAN0 single point with band energies (16 atoms, 24 k-points, bands at 9 k-points): 62 s on 32 vCPUs (AMD EPYC)."]}}